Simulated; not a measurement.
{"property": "core-level binding energies and their shifts (XPS)", "surface": "fluorinated monoclinic HfO₂(001), with 7.6 bridging F per nm²", "species": "CHF3 (trifluoromethane), adsorbed whole. 1 of its F is bonded to 1 Hf of the surface.", "structure_from": "r²SCAN+rVV10 in our DFT code relaxed it, after a search with a learned potential. It's the lowest structure found in which the adsorbate stays whole, and its reactions, which may lead lower, weren't searched for. In that functional it lies at -0.64 eV from the clean slab and the free adsorbate.", "series": ["Core levels after adsorption of the fluoromethanes on fluorinated monoclinic HfO₂(001), with 7.6 bridging F per nm², changing the number of F", "Core levels after adsorption of compounds of C on fluorinated monoclinic HfO₂(001), with 7.6 bridging F per nm², changing the ligands", "Core levels after adsorption of CHF3 on monoclinic HfO₂(001), changing how the surface is ended"], "slab": "The slab was cut from the bulk crystal, with 4 trilayers, of which the lowest is held. Water was split on it, at places that were sought with the learned potential PET-MAD and ranked in r²SCAN+rVV10, and each OH was then replaced by F. Its back has the same ending, which is held too. Here its cell has 19 F, 56 O, 32 Hf, C and H in all, on 1.06 nm², which makes 0.95 of the added species per nm². A form in which half of the F have changed places with O is lower by about 0.01 eV for each F. The clean face is metastable, as a rearranged form of a slab of 104 atoms lies about 0.2 eV lower in r²SCAN+rVV10.", "definition": "A binding energy is the energy that takes one electron out of that atom's core shell, with the other electrons relaxed and the nuclei held, as in the main line of an X-ray photoelectron spectrum (XPS). It counts from the clean face's vacuum level, with the substrate's own lines held where they are on the clean face, as spectra are aligned in practice. A measured spectrum counts from the sample's Fermi level, and so lies several eV lower, so it's the distances between the lines here, the substrate's included, that compare with one. A shift is this line less the other, so that a positive one is a higher binding energy. Its initial-state part is the change in the depth of the shell's Kohn–Sham level without a hole, and its final-state part is the rest, which is negative where the hole is better screened. Satellites, multiplets and vibrations are left out.", "method": "Plane-wave PAW DFT in VASP 6.6.1, in r²SCAN, HSE06 and PBEsol, all on that one structure, with a cutoff of 450 eV, real-space projectors, Gaussian smearing of 0.05 eV, the Γ point, and the Coulomb kernel cut off across the vacuum. The PAW files are F, O, Hf_sv_GW, C and H. Each energy is the difference of two self-consistent total energies, with and without the hole (ΔSCF). The hole is spherical and has no spin, and the rest of the core is frozen. The runs have no spin. The electron leaves the slab. Our own classical correction turns the thin slab, with a hole in every cell, into a thick solid with one hole. It treats the hole as a charge in a layered dielectric (after Komsa and Pasquarello, Phys. Rev. Lett. 110, 095505, 2013), whose permittivity is the slab's own answer to a field in r²SCAN. With a hole the bands' fillings are held, with few or no empty bands, so VASP's warnings of too few bands and of their order are expected. The energy is minimised until a step gains under 3 meV, or for at most 16 steps (twice, if those still gain over 30), in PBEsol from the ground state's orbitals, and then in each other functional from the last one's. That aims at the state which grows out of the ground state, though where the hole pulls an empty level down, electrons can drift into it. Charges are Bader's, from critic2, and count the hole's own. They're only a rough guide to a shift, since a hole makes its atom's basin swell, and the border between two atoms of one element moves easily. So a species' gain of Bader electrons overstates what the hole draws from the slab, most of all where its atom is bonded to the surface. A bond here is a distance within about 0.4 Å of the sum of two covalent radii.", "scale": "The calculation gives only differences, so each functional is made to match one measured line of each element, which no shift depends on: F 1s at 694.31 eV in HF gas (as given by Beach, 1985); C 1s at 290.84 eV in CH4 gas (as given by Wang and Chong, 2025); Hf 4f7/2 at 14.2 eV from the Fermi level in hafnium (as given by the X-Ray Data Booklet), with HSE06 made to match r²SCAN on HfCl4 gas instead; O 1s at 539.9 eV in H2O gas (as given by Ozaki et al., 2016). ", "known_errors": "Our lab check was on OH, water and small molecules on oxides, half of them on TiO₂. r²SCAN missed 14 measured shifts between two lines of one element in one sample by 0.30 eV on average, or 11% of their mean size (HSE06 by 0.31 eV and PBEsol by 0.29 eV), and by 1.1 at most, and had the right sign in 14 of the 14 of 0.2 eV or more. It missed 4 distances between lines of unlike elements by 0.34 eV on average, or 0.16% (HSE06 by 0.26 eV and PBEsol by 0.53 eV), and by 0.5 at most. That met our own marks. It had no case like this one, with such a species on this sort of substrate, so these values' errors may be larger. A transition metal's own line in a compound is less sure: r²SCAN missed 6 measured shifts of Ti, Cr, Fe and Co between gases by 0.45 eV on average, or 18% (HSE06 by 0.30 eV). The scale of Hf is set in a metallic crystal, and carries over to other materials less well. On such scales r²SCAN's binding energies of gases were off from measurements by -0.1 to +0.1 eV for Sn, -1.2 to -0.3 eV for Ti, -1.1 to -0.3 eV for Cr, +0.3 to +0.4 eV for Fe and +0.2 to +0.9 eV for Co (at most 0.3%), and no other element was tested. A distance between such a line and another element's has that error too, and shifts between like compounds should be surer. On the molecules by which we chose the PAW files, r²SCAN's shifts differed on average from those of all-electron PySCF, whose whole core relaxes, by 0.03 eV for F (3%; 8 molecules; 0.01 eV in the final-state part alone), 0.05 eV for C (1%; 10 molecules; 0.03 eV in the final-state part alone), 0.04 eV for Hf (2%; 3 molecules; 0.25 eV in the final-state part alone) and 0.03 eV for O (2%; 8 molecules; 0.05 eV in the final-state part alone). In tests on a few insulators and semiconductors, a line moved by 0.03 eV on average and 0.16 at most with the holes twice as far apart, at the same coverage (21 holes, in PBEsol); by 0.03 eV on average and 0.10 at most with a thicker slab (9 holes, in PBEsol); by 0.01 eV on average and 0.08 at most with a finer k-mesh (15 holes, in PBEsol); by 0.03 eV on average and 0.13 at most with a cutoff of 600 eV and exact projectors (9 holes, in r²SCAN). Between our thin slabs of one compound, the distance of the substrate's own lines from each other varies by up to about 0.4 eV (0.7 in SrTiO₃). No shift of a surface species from a free molecule was checked against measurements, and such a one also has the error of the face's vacuum level. The lines are for this coverage, and include the field of the species in the other cells. In three PBEsol tests outside metals, a quarter of the coverage moved a line by 0.14 to 0.37 eV, or 14 to 27% of the species' change to the vacuum level. A line also depends on its structure: bonds 0.02 Å shorter moved one molecule's Hf 4f by 0.22 eV.", "substrate": {"about": "Its own lines are of a hole on one atom near the clean slab's middle, which is only 5 Å under its outermost atoms, moved by their initial-state shifts to the mean of that element's atoms there.", "binding_energy_eV": {"Hf 4f7/2": {"r²SCAN": 22.56, "HSE06": 22.59, "PBEsol": 22.15}, "O 1s": {"r²SCAN": 536.44, "HSE06": 536.48, "PBEsol": 536.52}}, "standard_deviation_of_those_atoms'_levels_in_r²SCAN_eV": {"Hf": 0.04, "O": 0.17}, "electronic_permittivity_in_the_slab's_middle_in_r²SCAN": 4.3, "change_of_the_vacuum_level_from_the_clean_face's_in_r²SCAN_eV": -0.1}, "lines": [{"line": "F 1s", "atom": "F1", "which_is": "F in CHF3, bonded to C, and to Hf of the surface", "atoms_like_it_with_itself": 1, "bond_lengths_ang": {"C": [1.41], "surface Hf": [2.39]}, "height_over_the_clean_face's_outermost_heavy_atom_ang": 1.1, "binding_energy_eV": {"r²SCAN": 693.9, "HSE06": 693.91, "PBEsol": 693.78}, "shifts": [{"from": "free CHF3's F bonded to C", "eV": {"r²SCAN": -0.66, "HSE06": -0.66, "PBEsol": -0.77}, "initial-state_part_in_r²SCAN_eV": 1.16, "final-state_part_in_r²SCAN_eV": -1.82}], "in_r²SCAN": {"bader_charge_without_and_with_the_hole_e": [-0.67, 0.04], "species'_gain_of_bader_electrons_with_the_hole": 0.09, "correction_for_the_hole's_images_already_included_eV": 3.36}}, {"line": "C 1s", "atom": "C2", "which_is": "C in CHF3, bonded to H and 3 F", "atoms_like_it_with_itself": 1, "bond_lengths_ang": {"H": [1.09], "F": [1.32, 1.32, 1.41]}, "height_over_the_clean_face's_outermost_heavy_atom_ang": 1.9, "doubt": "Its energy was slow to settle, probably as electrons drifted into a level that the hole pulls down. So every functional's value may include some or all of that transfer, and a measured line may be split, or lie higher. ", "binding_energy_eV": {"r²SCAN": 298.23, "HSE06": 298.48, "PBEsol": 297.91}, "shifts": [{"from": "free CHF3's C bonded to H and 3 F", "eV": {"r²SCAN": -0.85, "HSE06": -0.77, "PBEsol": -0.95}, "initial-state_part_in_r²SCAN_eV": 0.59, "final-state_part_in_r²SCAN_eV": -1.44}], "in_r²SCAN": {"bader_charge_without_and_with_the_hole_e": [1.77, 0.87], "species'_gain_of_bader_electrons_with_the_hole": 0.13, "correction_for_the_hole's_images_already_included_eV": 3.43}}, {"line": "F 1s", "atom": "F3", "which_is": "F in CHF3, bonded to C", "atoms_like_it_with_itself": 2, "bond_lengths_ang": {"C": [1.32]}, "height_over_the_clean_face's_outermost_heavy_atom_ang": 3.0, "binding_energy_eV": {"r²SCAN": 694.3, "HSE06": 694.33, "PBEsol": 694.22}, "shifts": [{"from": "free CHF3's F bonded to C", "eV": {"r²SCAN": -0.26, "HSE06": -0.24, "PBEsol": -0.33}, "initial-state_part_in_r²SCAN_eV": 0.79, "final-state_part_in_r²SCAN_eV": -1.05}], "in_r²SCAN": {"bader_charge_without_and_with_the_hole_e": [-0.66, 0.09], "species'_gain_of_bader_electrons_with_the_hole": 0.07, "correction_for_the_hole's_images_already_included_eV": 3.62}}, {"line": "Hf 4f7/2", "atom": "Hf4", "which_is": "surface Hf bonded to 4 O and 2 F, and to F of the species", "atoms_like_it_with_itself": 1, "bond_lengths_ang": {"O": [1.93, 2.04, 2.12, 2.2], "F": [2.09, 2.16], "species F": [2.39]}, "height_over_the_clean_face's_outermost_heavy_atom_ang": -1.1, "binding_energy_eV": {"r²SCAN": 22.79, "HSE06": 22.83, "PBEsol": 22.38}, "shifts": [{"from": "the substrate's own line", "eV": {"r²SCAN": 0.23, "HSE06": 0.25, "PBEsol": 0.24}, "initial-state_part_in_r²SCAN_eV": -0.1, "final-state_part_in_r²SCAN_eV": 0.33}], "in_r²SCAN": {"bader_charge_without_and_with_the_hole_e": [2.66, 2.84], "correction_for_the_hole's_images_already_included_eV": 2.86}}], "agreement_of_the_functionals": {"shifts_whose_sign_they_agree_on": 4, "shifts_whose_sign_they_disagree_on": 0, "their_mean_span": "0.10 eV, or 20% of the shifts' mean size"}, "clean_face's_top_atoms'_binding_energies_in_r²SCAN_eV": ["F bonded to 2 Hf, 0.0 Å deep: 690.91", "Hf bonded to 4 O and 2 F, 1.1 Å deep: 22.73", "Hf bonded to 5 O and 2 F, 1.4 Å deep: 22.87", "F bonded to 2 Hf, 0.6 Å deep: 691.46"], "structure": {"about": "In Å, with z along the outward normal. The atoms with lines are numbered, and the rest of the species and the slab's nearest atoms follow.", "cell_ang": [[10.179, 0.0, 0.0], [0.0, 10.368, 0.0], [0.0, 0.0, 24.0]], "atoms": ["F1 0.00 0.00 0.00", "C2 0.96 -0.64 0.80", "F3 1.05 0.09 1.90", "Hf4 -0.94 -0.51 -2.14", "H 1.89 -0.68 0.24", "F 0.47 -1.84 1.09", "O -2.28 0.60 -1.31", "O 0.41 0.87 -2.80", "F -1.91 -2.01 -1.05", "O -1.47 -2.03 -3.52", "F 0.75 -1.80 -1.76", "O -1.93 0.49 -3.82", "O -7.26 0.60 -1.28", "F -6.99 -2.00 -1.07", "Hf -2.99 1.98 -2.47", "Hf -6.01 -0.54 -2.22", "Hf -0.35 1.59 -4.73", "Hf -2.96 -3.21 -2.45", "Hf -2.58 -1.04 -5.17"]}, "run_times": ["the ground state of a slab in VASP, in PBEsol and then r²SCAN and then HSE06, with its answer to a field (109 atoms): 1,970 s on 16 vCPUs (AMD EPYC).", "a core hole of a slab in VASP, in PBEsol and then r²SCAN and then HSE06, 4 runs (109 atoms): 1,256 to 2,421 s each on 16 vCPUs (AMD EPYC, Intel Xeon)."]}